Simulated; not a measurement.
{"fragment": "CH2NH", "formula": "CH3N", "face": "HfSi(210)", "about": "Part of a network of reactions for the thermal atomic layer deposition of HfSi on itself. The slab was cut from the crystal at rev-vdW-DF2's lattice (a = 6.878, b = 3.778, c = 5.234 Å), and is 6.0 Å thick, with its lowest 42% of atoms held and Si outermost. In rev-vdW-DF2 it had the lowest surface energy of 39 endings of 9 low-index faces that aren't polar, each in its smallest cell, at chemical potentials midway between those of the film's equilibria with its two neighbouring solids. In rev-vdW-DF2's tests of this slab with Cl, CO and an adatom, a finer k-mesh than the energies' moved an energy of adsorption by up to 0.004 eV (0.2%), a wider cell (where the site was the same) by 0.009 eV (0.5%), and more held layers by 0.07 eV (4.1%), where the percentages are of those energies' mean size.", "method": "Plane-wave PAW DFT. rev-vdW-DF2 made the structures and vibrations, from starts that learned potentials proposed, and r²SCAN+rVV10, optB88-vdW and RPBE are single points on those structures. optB88-vdW is close kin to rev-vdW-DF2, so their agreement shows little, and RPBE has no dispersion, so it binds large fragments too weakly. A star marks what is adsorbed. Each fragment is alone in its cell on a clean face, where a film that grows is crowded and rough. Energies are electronic, with no zero-point energy unless they say so. The slab is Hf24Si24, with its lowest 20 atoms held, in a cell of 1.07 nm² by 22.5 Å, with a dipole correction. Its k-mesh is 2×2 shifted for structures and 3×3 for energies, which are extrapolated from a Gaussian smearing of 0.2 eV. Each energy had a search for lower electronic states. rev-vdW-DF2's also tested for a magnet, and the other methods have spin only where it found one. Free molecules and solids were relaxed in rev-vdW-DF2 too, in cells and meshes of their own, and each method has one cutoff for them and the slab. Atoms count as bonded within 1.22 times the sum of their covalent radii plus 0.1 Å, and hollows of different stacking aren't told apart. Wavenumbers are with the slab held still, so by the reduced mass the stretch of a bond to one of its atoms is too low, by up to about half where that atom is much the lighter.", "search": "The learned potential PET-MAD relaxed 40 starts, which were made by docking it at random sites. It then tried 16 changes to the lowest. Another learned potential relaxed 96 more starts. DFT relaxed 5 of the proposed structures.", "known_errors": ["Against 9 binding energies of H, O and small molecules on Ru, Rh and Ir, derived from measurements, the mean absolute error was 0.33 eV (29% of the mean size) in rev-vdW-DF2, 0.49 (43%) in r²SCAN+rVV10, 0.33 (29%) in optB88-vdW and 0.29 (25%) in RPBE. In rev-vdW-DF2, all of them were too strong. RPBE's error is mostly that of NH₃ and two alkanes, which it binds too weakly or not at all. In rev-vdW-DF2, 7 differences between them of over 0.2 eV (0.61 on average) were 25% off, and 100% had the right sign. So rev-vdW-DF2 missed our pass mark (0.2 eV and 25%, with differences under 50% off and 85% right in sign). Trends between faces are barely tested. No measured case had a halogen, a precursor or a large ligand, or was on Mo or a compound.", "A random 75 early fragments were searched again, about three times as hard and from another seed. In rev-vdW-DF2 that found a state over 0.1 eV lower (3% of a mean formation energy) in 6 of them, by at most 0.8 eV. The larger ones among them had had about 50 to 65 starts on PET-MAD, where later ones have 112."], "adsorption_energy_eV": {"reaction": "CH2NH(g) → CH2NH*", "rev-vdW-DF2": -1.88, "r²SCAN+rVV10": -2.02, "optB88-vdW": -1.86, "RPBE": -1.04, "range": "0.98 eV, 58% of their mean size (0.16 eV without RPBE)", "signs": "agree"}, "formation_energy_eV": {"reaction": "CH4(g) + NH3(g) → CH2NH* + 2 H2(g)", "rev-vdW-DF2": 0.53, "r²SCAN+rVV10": 0.67, "optB88-vdW": 0.48, "RPBE": 1.41, "range": "0.93 eV, 120% of their mean size (0.19 eV without RPBE)", "signs": "agree"}, "desorption": {"about": "Whole, by detailed balance with an ideal gas, assuming that every collision sticks with no barrier, on 15 sites a nm². It may react sooner. The adsorbate's atoms vibrate harmonically on a rigid slab, with imaginary modes and those under 50 cm⁻¹ raised to that, which understates the entropy of what is loosely bound.", "°C": [200, 300, 400], "rev-vdW-DF2_zero_point_change_on_adsorbing_eV": 0.07, "free_energy_of_adsorption_at_10_Pa_eV": {"rev-vdW-DF2": [-0.52, -0.25, 0.02], "r²SCAN+rVV10": [-0.66, -0.39, -0.12], "optB88-vdW": [-0.51, -0.24, 0.03], "RPBE": [0.31, 0.58, 0.85]}, "log10_rate_constant_per_s": {"rev-vdW-DF2": [-1.4, 1.9, 4.2], "r²SCAN+rVV10": [-2.9, 0.7, 3.2], "optB88-vdW": [-1.3, 2.0, 4.3], "RPBE": [7.5, 9.2, 10.5], "range": [10.4, 8.5, 7.3], "range_without_RPBE": [1.6, 1.3, 1.1]}}, "in_rev-vdW-DF2": {"bonded": "C to 1 Si; N to 2 Hf", "bonds_to_the_slab_Å": {"C1–Si(s)": [1.94], "N4–Hf(s)": [2.23, 2.28]}, "own_bonds_Å": {"C1–H2": 1.11, "C1–H3": 1.11, "C1–N4": 1.48, "N4–H5": 1.03}, "bader_charge_e": -1.24, "bader_charges_e": {"C1": -0.33, "H2": -0.0, "H3": 0.01, "N4": -1.26, "H5": 0.34}, "work_function_eV": {"clean": 4.4, "with_it": 4.09}, "d_band_centre_of_the_bonded_atoms_when_clean_eV": 1.42, "largest_move_of_a_slab_atom_Å": 0.35, "wavenumbers_cm-1": "182 239 291 426 539 665 749 968 1081 1127 1248 1428 2873 2918 3308", "poses_and_their_eV_above_it_on_the_structures_mesh": [["C to 1 Si; N to 2 Hf", 0.0], ["C to 2 Hf; N to 2 Hf", 0.19], ["C to 2 Hf; H to 1 Hf; N to 1 Hf and 1 Si", 0.2], ["C to 1 Hf and 1 Si; H to 1 Hf; N to 2 Hf", 0.21]], "structure_Å": "C1 0.00 0.00 1.63; H2 -0.63 0.43 2.42; H3 1.00 -0.21 2.06; N4 -0.62 -1.18 0.98; H5 -0.82 -1.96 1.62; Si(s) 0.06 1.20 0.11; Hf(s) 0.66 -1.81 -0.81; Hf(s) -2.24 -0.46 -0.37"}, "run_times": ["a search for a fragment's poses with the learned potential PET-MAD (53 atoms): 119 s on 16 vCPUs (Intel Xeon).", "relaxations with a learned potential, and not DFT (53 atoms): 9 s on one shared H100.", "rev-vdW-DF2 relaxation of a slab, 6 runs (48 to 53 atoms): 57 to 182 s each on 16 vCPUs (AMD EPYC, Intel Xeon).", "rev-vdW-DF2 single point on a slab, with a search for lower electronic states, 3 runs (48 to 53 atoms): 25 to 248 s each on 16 vCPUs (AMD EPYC, Intel Xeon).", "r²SCAN+rVV10 single point on a slab, with a search for lower electronic states, 2 runs (48 to 53 atoms): 90 to 151 s each on 16 vCPUs (AMD EPYC).", "optB88-vdW single point on a slab, with a search for lower electronic states, 2 runs (48 to 53 atoms): 45 to 50 s each on 16 vCPUs (AMD EPYC).", "RPBE single point on a slab, with a search for lower electronic states, 2 runs (48 to 53 atoms): 24 to 59 s each on 16 vCPUs (AMD EPYC, Intel Xeon).", "rev-vdW-DF2 force constants of an adsorbate by finite differences in the DFT code (53 atoms): 1,094 s on 16 vCPUs (Intel Xeon)."]}